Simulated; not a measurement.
{"formula": "BaNiZn2", "space_group": "Cmcm", "property": "phonon-limited electrical resistivity", "method": {"name": "Harmonic phonons and their coupling to the electrons by linear response in r²SCAN, without spin–orbit coupling, and then the Boltzmann equation, whose result our own script scales to the converged plasma energy", "program": "dft", "known_error": "In our tests it gave 0.35 to 1.6 times the measured resistivities of 37 compounds, and typically 0.85 times."}, "notes": ["The mesh of phonons stands for a supercell 11 Å wide. The electrons' smearing of 0.4 eV, with which the phonons were calculated, can hide a weak charge-density wave. For the sums over the Fermi surface, the phonons and their coupling were interpolated onto a much denser mesh.", "The resistivity that is given without an axis is the inverse of the conductivity's mean over directions, the mean free path is a mean too, and the plasma energy a root mean square.", "In our tests on 20 superconductors, λ in r²SCAN was typically 1.5 times the value inferred from experiment."], "caution": "Some of these results are doubtful; see the notes after them.", "structure": {"cell": {"a": 4.086, "b": 11.47, "c": 7.347}, "sites": [["Ba", "4c", 0, 0.041, 0.25], ["Ni", "4c", 0, 0.778, 0.25], ["Zn", "8f", 0, 0.3059, 0.0655]], "relaxed_in": "r²SCAN", "starting_structure": "a calculated one from the Alexandria database"}, "values": {"resistivity_300K_microohm_cm": 30, "resistivity_by_axis_300K_microohm_cm": {"a": 21, "b": 66, "c": 26}, "resistivity_rise_300K_percent_per_K": 0.35, "resistivity_77K_microohm_cm": 5.9, "resistivity_of_8nm_wire_along_best_of_three_axes_300K_microohm_cm": 30, "current_weighted_mean_free_path_300K_nm": 5.7, "drude_lifetime_300K_fs": 9.6, "electronic_thermal_conductivity_by_wiedemann_franz_300K_W_per_m_K": 25, "plasma_energy_eV": 4.1, "plasma_energy_by_axis_eV": {"a": 5.0, "b": 2.8, "c": 4.3}, "root_mean_square_fermi_speed_1e6_m_per_s": 0.51, "states_of_both_spins_at_fermi_level_per_eV_per_atom": 0.55, "electron_phonon_coupling_lambda": 0.46, "transport_electron_phonon_coupling": 0.45, "phonon_energy_below_which_half_of_the_transport_coupling_lies_meV": 11, "phonon_energy_below_which_half_of_the_resistivity_at_77K_lies_meV": 10}, "ground_state": {"method": "r²SCAN", "program": "dft", "energy_above_hull_meV_per_atom": 9, "magnetic_order": "none"}, "notes_on_the_results": {"notes": ["In μΩ cm, the resistivity is 1207 times the transport coupling, λ_tr, over the square of the plasma energy in eV, times 0.98 for how fully 300 K excites the phonons, and times 0.97 for the rest: the current favours the states that scatter least, and the bands change within kT of the Fermi level. The rise with temperature and the value at 77 K are by Ziman's formula, which at 77 K lay 10 to 80% above the full Boltzmann equation in our tests.", "The wire is a square one along a, the best of three directions at right angles, whose walls scatter every electron diffusely. Wires in other directions may differ: in our two tests on cubic metals, they gave up to 7% more in NiAl, and about twice as much in ReO₃.", "The mean free path isn't scaled to the converged plasma energy, and its convergence with the mesh for the Fermi surface wasn't checked. With an eighth of the points on the mesh for the Fermi surface, the resistivity comes out 1% lower, and the wire's differs by 1%. The full mesh's density of states is within 3% of the converged one. The phonons' own mesh wasn't refined. At q = (0, 0, 0.5), q = (0, 1, 0), q = (0.5, 0.5, 0) and q = (0.5, 0.5, 0.5) in the reciprocal axes of the cell that is given, where a distortion would double the primitive cell, the phonons are merely interpolated, so an instability there could be missed."]}, "run_times": {"this_property": ["r²SCAN single point, 2 runs (8 atoms): 12 s (48 k-points) and 42 s (540 k-points) on 4 vCPUs (Intel Xeon).", "r²SCAN relaxation (8 atoms, 240 k-points, 4 steps): 14 s on 16 vCPUs (Intel Xeon).", "r²SCAN DFPT electron–phonon coupling with its ground state, Boltzmann resistivity and Eliashberg equations (8 atoms, 162 k-points, 6-point q-mesh, 3,072-point fine k- and q-mesh): 63 min on 60 vCPUs (Intel Xeon).", "Together these used 63 vCPU-hours."]}}